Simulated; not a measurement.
{"formula": "Na3Bi", "space_group": "P-3c1", "property": "effective masses", "method": {"name": "r²SCAN+rVV10 without spin–orbit coupling or phonons, as the bare bands' conductivity masses, averaged over each edge's carriers at 300 K", "program": "The DFT code and BoltzTraP2 26.3.1", "known_error": "In our tests on two lead chalcogenides, of whose gaps spin–orbit coupling takes much, masses without it were about four times the measured ones or more."}, "notes": ["A carrier's mass is the harmonic mean over directions.", "The distance to the next band is the least at one k-point, among the states within 0.1 eV of the edge.", "A density-of-states mass gives the effective density of states at 300 K, and can lie under the conductivity mass where a band isn't parabolic.", "Spin–orbit coupling splits a degenerate valence top, and can make the holes' density-of-states mass lighter.", "The remaining notes are on the crystal's structure and ground state.", "Without spin–orbit coupling, the gap in r²SCAN+rVV10 of a compound of Pb, Bi or Po can be far wider than the real one, as it is in PbTe and Bi₂Te₃.", "With spin–orbit coupling a gap in r²SCAN+rVV10 is usually too narrow, so it needn't be nearer the real one than the gap without."], "caution": "Some of these results are doubtful; see the notes after them.", "values": {"electron_mass_mₑ": 0.054, "electron_masses_by_direction_mₑ": {"in the ab plane": 0.048, "along c": 0.07}, "electron_density_of_states_mass_mₑ": 0.047, "effective_density_of_conduction_states_at_300_K_per_cm3": 2.5e+17, "conduction_bottom_at": "Γ", "distance_to_the_next_conduction_band_eV": 1.2, "hole_mass_mₑ": 1.2, "hole_masses_by_direction_mₑ": {"in the ab plane": 0.96, "along c": 3.2}, "hole_density_of_states_mass_mₑ": 2.6, "effective_density_of_valence_states_at_300_K_per_cm3": 1e+20, "valence_top_at": "Γ", "distance_to_the_next_valence_band_eV": 0.0}, "structure": {"cell": {"a": 9.35, "c": 9.584}, "sites": [["Na", "2a", 0, 0, 0.25], ["Na", "4d", "1/3", "2/3", 0.2169], ["Na", "12g", 0.0239, 0.3467, 0.4166], ["Bi", "6f", 0.6651, 0, 0.25]], "relaxed_in": "r²SCAN+rVV10", "starting_structure": "a calculated one from the Materials Cloud three-dimensional crystals database, as copied in the data set Massive Atomic Diversity"}, "ground_state": {"method": "r²SCAN+rVV10", "program": "dft", "energy_above_hull_meV_per_atom": 0, "magnetic_order": "none"}, "notes_on_the_results": {"notes": ["Spin–orbit coupling, which is left out, takes much of HSE06's gap, so the real masses may be far from these, and even several times lighter.", "Two bands meet at the valence top, to within 5 meV.", "With spin–orbit coupling HSE06 leaves little or no gap, so the real crystal may be a semimetal without these band edges."]}, "run_times": {"this_property": ["r²SCAN+rVV10 single point with band energies, 6 runs (24 atoms, 48 k-points): from 14 s (bands at 19 k-points) to 89 s (bands at 320 k-points) on 16 vCPUs (AMD EPYC), summing to 4.4 min.", "BoltzTraP2, band interpolation and Boltzmann transport (24 atoms, 7 bands, 463 irreducible k-points): 12 s on 4 vCPUs (AMD EPYC).", "Together these used 72 vCPU-minutes."]}}